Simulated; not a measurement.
{"formula": "WP4O13", "space_group": "P-1", "property": "effective masses", "method": {"name": "r²SCAN+rVV10 without spin–orbit coupling or phonons, as the bare bands' conductivity masses, averaged over each edge's carriers at 300 K", "program": "The DFT code and BoltzTraP2 26.3.1", "known_error": "We have no test on bands as narrow as its holes', whose masses depend strongly on the functional, and whose real carriers often hop as small polarons, while in our tests the electrons' masses of 12 semiconductors were 8% off HSE06's."}, "notes": ["A carrier's mass is the harmonic mean over directions.", "The distance to the next band is the least at one k-point, among the states within 0.1 eV of the edge.", "A density-of-states mass gives the effective density of states at 300 K, and can lie under the conductivity mass where a band isn't parabolic.", "Spin–orbit coupling on its heavy atoms can change the masses markedly.", "Values are capped at 50 mₑ. A heavier mass is only rough, and the interpolation's noise can make it far too light.", "Coordinates of k are in the reciprocal axes of the conventional cell.", "The remaining notes are on the crystal's structure and ground state.", "The gap in r²SCAN+rVV10 is typically 20 to 30% too narrow, by our tests."], "structure": {"cell": {"a": 5.08, "b": 7.75, "c": 11.802, "alpha": 82.84, "beta": 79.74, "gamma": 84.91}, "sites": [["W", "2i", 0.0889, 0.0448, 0.2711], ["P", "2i", 0.0437, 0.3621, 0.6978], ["P", "2i", 0.3077, 0.1278, 0.8655], ["P", "2i", 0.3748, 0.409, 0.1995], ["P", "2i", 0.4821, 0.2071, 0.4134], ["O", "2i", 0.0418, 0.8084, 0.339], ["O", "2i", 0.0808, 0.0117, 0.8501], ["O", "2i", 0.1083, 0.5089, 0.612], ["O", "2i", 0.1581, 0.273, 0.2033], ["O", "2i", 0.2064, 0.5912, 0.2015], ["O", "2i", 0.2501, 0.0949, 0.3962], ["O", "2i", 0.2538, 0.8839, 0.6513], ["O", "2i", 0.2694, 0.2951, 0.7734], ["O", "2i", 0.3134, 0.1689, 0.981], ["O", "2i", 0.3897, 0.601, 0.889], ["O", "2i", 0.4296, 0.9665, 0.1957], ["O", "2i", 0.4365, 0.3788, 0.3297], ["O", "2i", 0.4883, 0.2282, 0.5331]], "relaxed_in": "r²SCAN+rVV10", "starting_structure": "a calculated one from the Materials Project"}, "values": {"electron_mass_mₑ": 2.4, "electron_masses_by_direction_mₑ": {"along a": 0.81, "at 4° from the normal to the ab plane": "over 50", "at 2° from the normal to the ac plane": "over 50"}, "electron_mass_within_layers_mₑ": 1.6, "electron_density_of_states_mass_mₑ": 8.1, "effective_density_of_conduction_states_at_300_K_per_cm3": 5.7e+20, "conduction_bottom_at": "zone-boundary point k = (0, 0, 0.5)", "distance_to_the_next_conduction_band_eV": 0.01, "hole_mass_mₑ": 11, "hole_masses_by_direction_mₑ": {"at 15° from [10−1]": 7.7, "at 31° from a": 10, "at 18° from b": 28}, "hole_mass_within_layers_mₑ": 14, "hole_density_of_states_mass_mₑ": 9.7, "effective_density_of_valence_states_at_300_K_per_cm3": 7.6e+20, "valence_top_at": "near k = (0.05, 0.21, −0.31)", "distance_to_the_next_valence_band_eV": 0.0}, "ground_state": {"method": "r²SCAN+rVV10", "program": "dft", "energy_above_hull_meV_per_atom": 75, "magnetic_order": "none"}, "notes_on_the_results": {"notes": ["Electrons, whose edge lies at the zone-boundary point k = (0, 0, 0.5): 0.81 mₑ along a, 140 at 4° from the normal to the ab plane and 1500 at 2° from the normal to the ac plane, with a harmonic mean of 2.41. Within the layers the mass runs from 0.81 mₑ along a to 1400 at 5° from b, with a harmonic mean of 1.62, or 1.59 with the heavier counted as 50. Their density-of-states mass, with all bands and valleys, is 8.06 mₑ. At the edge's own wavevector, the next band lies 0.03 eV higher. Among the states within 0.1 eV of the edge, that vertical distance falls to about 0.01 eV.", "The valence band comes within 0.02 eV of its top at the zone-boundary point k = (0, 0, 0.5) too.", "The remaining notes are on the crystal's structure and ground state.", "The crystal's relaxation began in space group P1 with 36 atoms in the primitive cell, and ended within 0.03 Å of the higher symmetry of space group P-1."]}, "run_times": {"this_property": ["r²SCAN+rVV10 single point with band energies, 6 runs (36 atoms, 24 k-points): from 10 s (bands at 2 k-points) to 41 s (bands at 320 k-points) on 16 vCPUs (AMD EPYC), summing to 3.0 min.", "BoltzTraP2, band interpolation and Boltzmann transport (36 atoms, 15 bands, 575 irreducible k-points): 10 s on 4 vCPUs (AMD EPYC).", "Together these used 48 vCPU-minutes."]}}